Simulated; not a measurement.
{"formula": "C6H4B2Cl6N2Se", "space_group": "C2/c", "property": "Bader charges", "method": {"name": "r²SCAN+rVV10, with Bader's analysis of the density", "program": "our DFT code", "known_error": "In our tests on over 100 crystals, our DFT code's and VASP's mean charges of an element differed by 0.01 e in the median, and by about 0.3 e at most, in perchlorates, where our DFT code's match a calculation with all the electrons."}, "notes": ["Sites are numbered by element in the order of the structure's list, and are given only where an element's atoms differ by 0.05 e or more.", "A Bader charge is not an oxidation state: in a salt it's usually smaller, and in an alloy it also counts how the atoms share the space.", "Our own script averages the atoms' charges, and gives any maximum of the density on a bond between two like atoms of a non-metal or metalloid to those atoms."], "caution": "The crystal's structure or ground state is in some doubt; see the notes after the results.", "structure": {"cell": {"a": 14.785, "b": 11.491, "c": 9.764, "beta": 127.17}, "sites": [["C", "8f", 0.0392, 0.0078, 0.2305], ["C", "8f", 0.0399, 0.1988, 0.7308], ["C", "8f", 0.0791, 0.0932, 0.7105], ["H", "8f", 0.0681, 0.0905, 0.2163], ["H", "8f", 0.1387, 0.0932, 0.6809], ["B", "8f", 0.1545, 0.3445, 0.6815], ["N", "8f", 0.0696, 0.306, 0.7181], ["Se", "4e", 0, 0.5791, 0.25], ["Cl", "8f", 0.1031, 0.2958, 0.4673], ["Cl", "8f", 0.1548, 0.493, 0.194], ["Cl", "8f", 0.2033, 0.2123, 0.1496]], "relaxed_in": "r²SCAN+rVV10", "starting_structure": "a measured one from the Crystallography Open Database"}, "values": {"mean_charges_e": {"C": 0.18, "H": 0.12, "B": 2.12, "N": -1.45, "Se": 1.24, "Cl": -0.69}, "charges_of_unlike_sites_e": {"C1": -0.01, "C2": 0.53, "C3": 0.02}, "mean_basin_volumes_Å3": {"C": 10.5, "H": 6.0, "B": 2.2, "N": 11.9, "Se": 21.2, "Cl": 30.9}}, "ground_state": {"method": "r²SCAN+rVV10", "program": "our DFT code", "energy_above_hull_meV_per_atom": 192, "magnetic_order": "none"}, "notes_on_the_results": {"notes": ["The basins leave out 3% of the cell, where the density is under 0.001 electrons per bohr³.", "The remaining notes are on the crystal's structure and ground state.", "In our tests on crystals of molecules, so narrow a gap in r²SCAN+rVV10 was typically 25 to 40% narrower than HSE06's, which may itself be too narrow."]}, "run_times": {"this_property": ["Our DFT code, r²SCAN+rVV10 single point with Bader charges (42 atoms, 60 k-points): 45 s on 16 vCPUs (Intel Xeon)."]}}